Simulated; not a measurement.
{"formula": "Mn2NiCuSb2", "space_group": "R3m", "property": "magnetocrystalline anisotropy and orbital moments", "method": {"name": "r²SCAN with spin–orbit coupling, in the projected form, by second variation, summed by tetrahedra", "program": "dft", "known_error": "On 20 ferromagnetic metals in our tests, given their measured structures and orders, it had the measured easy direction for 16 and the anisotropy constant within a factor of two for 10, but another order can reverse its sign. r²SCAN has no unique form for spins that can tilt. On 60 random magnets with small cells, in the DFT code but with smearing, older PAW data and coarser k-meshes, the spin–orbit part in its multicollinear form, which we trust less, differed from the projected form's by a median of 21%, and had the other sign for 6. In the projected form, second variation came within 10% of self-consistent runs for 56 of the 58 of those that had both."}, "notes": ["The anisotropy field is 2K/M, the magnetic hardness is √(K/μ₀M²), and the bound on the energy product is for a coercivity as large as that field.", "The anisotropy is for 0 K, and includes the dipolar energy. We haven't tested the orbital moments against measurements.", "An element's sites are numbered as they come in the structure.", "The remaining notes are on the crystal's structure and ground state.", "r²SCAN can give a metal moments that are too large, or that the real one lacks, and can choose the wrong order.", "r²SCAN's large moments on Mn made several metals' volumes over 5% too large in our tests."], "values": {"anisotropy_constant_MJ_per_m3": 0.19, "anisotropy_energy_meV_per_magnetic_atom": 0.063, "easy_axis": "c", "direction_is_clear_of_the_k_point_error": true, "anisotropy_field_T": 0.49, "magnetic_hardness_parameter": 0.5, "bound_on_the_energy_product_kJ_per_m3": 189, "spin_magnetisation_T": 0.98, "orbital_moments_μB": {"spins along c": {"Mn1": 0.018, "Mn2": 0.026, "Ni": 0.019, "Cu": 0.007, "Sb2": 0.007}, "spins along a": {"Mn1": 0.023, "Mn2": 0.021, "Ni": 0.02, "Cu": 0.006, "Sb2": 0.009}}}, "structure": {"cell": {"a": 4.235, "c": 20.768}, "sites": [["Mn", "3a", 0, 0, 0], ["Mn", "3a", 0, 0, 0.4942], ["Ni", "3a", 0, 0, 0.1215], ["Cu", "3a", 0, 0, 0.6224], ["Sb", "3a", 0, 0, 0.2446], ["Sb", "3a", 0, 0, 0.7493]], "relaxed_in": "r²SCAN", "starting_structure": "a calculated one from the Materials Project"}, "ground_state": {"method": "r²SCAN", "program": "dft", "energy_above_hull_meV_per_atom": 2, "magnetic_order": "ferromagnetic"}, "notes_on_the_results": {"notes": ["Spin–orbit coupling is added to the collinear state by second variation. In r²SCAN the spin moments within atomic spheres are Mn1 4.09, Mn2 4.05, Ni 0.34, Cu 0.09 μB. The magnetic atoms are taken to be those of Mn1 and Mn2.", "The easy axis is c. Spins at right angles to it, along a, cost 0.063 meV per magnetic atom more, so K = 0.189 MJ/m³, to within about 0.046 from the k-points and how they are summed.", "In meV per magnetic atom, the energy along a less that along c is made of +0.067 from spin–orbit coupling in second variation with smearing, −0.004 from removing the smearing and +0.000 from the dipolar fields between the atoms (without a sample's shape). Half the change in each element's spin–orbit energy is Mn −0.002, Ni +0.011, Cu −0.007, Sb +0.063. That splits what two elements cause together equally between them, and would add up to the first part if second order were exact.", "Orbital moments are means over a site's atoms, projected on orthogonalised (Löwdin) atomic orbitals, in second variation, and positive where parallel to the atom's spin.", "The dipolar part is summed over the spin density of the run without spin–orbit coupling. It leaves out each atom's field on itself, taking an atom to be all the points that lie nearest to it.", "In its projected form, r²SCAN sees the spin density only along the direction that is being tested, so a tilt of the spins away from that direction has no exchange field.", "The finest k-mesh has 10,584 points. The directions' energies are summed on it by tetrahedra, which have no smearing but converge more slowly with the k-mesh. The density, the spin and orbital moments and the elements' shares have a Gaussian smearing of 0.1 eV. The PAW data and the cutoff, of 528 eV, are the defaults of the DFT code."]}, "run_times": {"this_property": ["r²SCAN single point (6 atoms, 392 k-points, spin-polarised): 29 s on 4 vCPUs (Intel Xeon).", "NumPy and SciPy, dipolar sum over the spin density: 5 s on 4 vCPUs (Intel Xeon).", "r²SCAN single point with force-theorem magnetic anisotropy, continued from the converged state, 3 runs (6 atoms, 392 k-points, spin-polarised): from 57 s to 6.9 min (10,584-point k-mesh for the non-self-consistent bands) on 4 vCPUs (Intel Xeon), summing to 11 min.", "Together these used 46 vCPU-minutes."]}}